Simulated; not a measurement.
{"property": "energy of a planar fault", "host": "CdSe", "host_structure": "wurtzite", "fault": "I2 stacking fault on (0 0 0 1)", "series": ["The I2 stacking fault on (0 0 0 1) in wurtzite crystals", "Planar faults in wurtzite CdSe"], "definition": "The energy is the excess over the perfect crystal, for each unit of the fault's area. A negative energy means that the faulted crystal lies below the perfect one.", "method": "r²SCAN, with plane waves and PAW, in a periodic cell of 28 atoms with no vacuum, and one fault in its 50 Å. The stacking defines the structure, so none was searched for. The atoms and the cell relaxed along the normal, keeping the threefold symmetry. The plane waves faded out smoothly about a cutoff of 450 eV, with Gaussian smearing of 0.01 eV, and energies are taken to zero width. It was relaxed on 6×6×1 k-points, and its energy is on 11×11×1 (generalised). The DFT code's search for lower electronic states ran on each final structure, and included magnetic ones. HSE06, PBEsol and LDA repeated it as single points on r²SCAN's structures, at 300, 300 and 300 eV. The structures were scaled by 0.992 for PBEsol and 0.980 for LDA, which brings the pure host to that functional's own volume. HSE06 took the coarser mesh, and its energies add r²SCAN's change from that to the finer one. TASK gave band edges alone. There is no spin–orbit coupling, and no vibration or temperature. Neighbours are listed out to 3.24 Å, or to 1.22 times the nearest one's distance if that is more.", "known_errors": "Against measured intrinsic, I2 and single Shockley faults in 20 semiconductors, the median error was 10% (6 mJ/m²) in r²SCAN, 11% in HSE06, 18% in PBEsol and 29% in LDA. r²SCAN missed by a factor of 1.7 to 4.6 in ZnO, where it was low, and in GaN, InN, BeO, ZnS and ZnSe, where it was high. Other stackings' energies weren't checked. Cells half as long again moved 14 faults' energies by 1.2 mJ/m² (0.5%) on average, and at most by 9 (2.5%).", "fault_energy_mJ_per_m2": {"r2SCAN": 1.3, "HSE06": 1.0, "PBEsol": -3.0, "LDA": -6.0}, "agreement": "A method is within 2 of zero, so the sign is unsure. They span 7.3, or 258% of their mean size.", "beyond_DFT": {"about": "The random-phase approximation on r²SCAN's orbitals, in the DFT code, for unrelaxed and evenly spaced layers in a cell of 16 atoms, on 8×8×1 k-points, at 570 eV with screening to 300. The estimate adds its difference from r²SCAN there to r²SCAN's relaxed energy. On 19 measured faults such estimates had a median error of 16% (4 mJ/m²), against about 10% for r²SCAN.", "in_that_cell_mJ_per_m2": {"r2SCAN": 1.5, "RPA": 3.0}, "RPA_estimate_mJ_per_m2": 2.8}, "band_edges": {"about": "These are one-electron levels of the repeated cell, with no exciton. Each shift is from the perfect crystal's edge, aligned by the atoms' potentials midway between faults, and a narrowing over the gap means that the bands overlap. r²SCAN looked for the edges at the crystal's valleys and along lines of the plane's zone, and the other functionals took its best k-points, which are in the cell's first two reciprocal vectors. A share is a level's within 8 Å of a fault's middle, where 36% of the atoms lie. A level that the fault binds weakly or repels depends on the faults' spacing, and on the field that their steps of potential leave between them. A shift away from the gap comes from the repetition, and a lone fault has none. Against 12 measured falls of an exciton's energy at stacking faults, HSE06's narrowing had a median error of 23% (0.03 eV). It was within 15% for six of seven faults in 4H-SiC and 78% too large for the (4,1) fault, and 31 to 52% too small in GaN, ZnO and GaAs. Other boundaries' levels weren't checked. Cells half as long again moved five narrowings by 0.02 eV (14%) on average, and more than doubled 3C-SiC's, which is polar.", "HSE06": {"perfect_gap_eV": 1.547, "narrowing_eV": 0.014, "last_filled_level": {"shift_eV": 0.002, "share_near_a_fault": 0.34, "k_in_the_plane": [0.0, 0.0]}, "first_empty_level": {"shift_eV": -0.012, "share_near_a_fault": 0.39, "k_in_the_plane": [0.0, 0.0]}}, "r2SCAN": {"perfect_gap_eV": 1.111, "narrowing_eV": 0.015, "last_filled_level": {"shift_eV": 0.002, "share_near_a_fault": 0.35, "k_in_the_plane": [0.0, 0.0]}, "first_empty_level": {"shift_eV": -0.013, "share_near_a_fault": 0.39, "k_in_the_plane": [0.0, 0.0]}}, "TASK": {"perfect_gap_eV": 2.112, "narrowing_eV": 0.021, "last_filled_level": {"shift_eV": 0.004, "share_near_a_fault": 0.36, "k_in_the_plane": [0.0, 0.0]}, "first_empty_level": {"shift_eV": -0.017, "share_near_a_fault": 0.41, "k_in_the_plane": [0.0, 0.0]}}, "agreement_on_the_narrowing": "The methods agree on the sign. They span 0.007, or 42% of their mean size."}, "rise_in_an_electron's_potential_energy_across_the_fault_towards_the_cation_face_eV": {"r2SCAN": -0.054, "HSE06": -0.056, "PBEsol": -0.044, "LDA": -0.038}, "at_the_fault_r2SCAN": {"energy_for_each_cell_of_the_plane_meV": 1.3, "area_of_that_cell_ang2": 16.31, "on_the_coarser_mesh_mJ_per_m2": 1.6, "expansion_along_the_normal_ang": 0.003, "before_relaxing_mJ_per_m2": 1.4, "layers_by_cubic_or_hexagonal_stacking": "hhhhhhcchhhhhh", "nearest_inequivalent_atoms": [{"element": "Se", "height_ang": -3.98, "stacking": "hexagonal", "neighbours_ang": "3 Cd at 2.655, 1 Cd at 2.660", "bader_charge_e": -0.82}, {"element": "Cd", "height_ang": -3.1, "stacking": "cubic", "neighbours_ang": "4 Se at 2.656", "bader_charge_e": 0.82}, {"element": "Se", "height_ang": -0.44, "stacking": "cubic", "neighbours_ang": "4 Cd at 2.656", "bader_charge_e": -0.82}, {"element": "Cd", "height_ang": 0.44, "stacking": "cubic", "neighbours_ang": "4 Se at 2.656", "bader_charge_e": 0.82}, {"element": "Se", "height_ang": 3.1, "stacking": "cubic", "neighbours_ang": "4 Cd at 2.657", "bader_charge_e": -0.82}, {"element": "Cd", "height_ang": 3.98, "stacking": "hexagonal", "neighbours_ang": "4 Se at 2.657", "bader_charge_e": 0.82}]}, "perfect_crystal_r2SCAN": {"space_group": "P6_3mc (186)", "unstrained_cell_to_which_the_indices_refer": {"a_ang": 4.34, "b_ang": 4.34, "c_ang": 7.078, "alpha": 90.0, "beta": 90.0, "gamma": 120.0}, "bulk_modulus_at_fixed_shape_and_sites_GPa": 51, "unstrained_gap_eV": 1.11, "atoms": [{"element": "Se", "neighbours_ang": "3 Cd at 2.655, 1 Cd at 2.661", "bader_charge_e": -0.83}, {"element": "Cd", "neighbours_ang": "3 Se at 2.655, 1 Se at 2.661", "bader_charge_e": 0.83}]}, "structure_r2SCAN": {"space_group": "R3m (160)", "cell_ang": [[4.34, 0.0, 0.0], [2.17, 3.758, 0.0], [-2.17, -1.253, 49.55]], "atoms_ang": ["Cd 0.000 0.000 -0.001", "Se 0.000 0.000 2.659", "Cd 4.340 2.506 3.539", "Se 4.340 2.506 6.199", "Cd 0.000 0.000 7.078", "Se 0.000 0.000 9.738", "Cd 4.340 2.506 10.617", "Se 4.340 2.506 13.277", "Cd 0.000 0.000 14.157", "Se 0.000 0.000 16.817", "Cd 4.340 2.506 17.696", "Se 4.340 2.506 20.356", "Cd 0.000 0.000 21.233", "Se 0.000 0.000 23.892", "Cd 2.170 1.253 24.772", "Se 2.170 1.253 27.431", "Cd 4.340 2.506 28.313", "Se 4.340 2.506 30.973", "Cd 2.170 1.253 31.852", "Se 2.170 1.253 34.512", "Cd 4.340 2.506 35.391", "Se 4.340 2.506 38.051", "Cd 2.170 1.253 38.931", "Se 2.170 1.253 41.591", "Cd 4.340 2.506 42.470", "Se 4.340 2.506 45.130", "Cd 2.170 1.253 46.010", "Se 2.170 1.253 48.670"]}, "run_times": ["r²SCAN relaxation of the perfect crystal, in the DFT code (4 atoms): 20 s on 8 vCPUs (AMD EPYC).", "r²SCAN relaxation of a fault, with single points of it and of the perfect crystal, in the DFT code (28 atoms): 343 s on 16 vCPUs (Intel Xeon).", "HSE06 single points on r²SCAN's structures, in the DFT code (28 atoms): 597 s on 16 vCPUs (AMD EPYC).", "PBEsol search for the perfect crystal's volume, in the DFT code (4 atoms): 10 s on 8 vCPUs (Intel Xeon).", "PBEsol single points on r²SCAN's structures, in the DFT code (28 atoms): 127 s on 16 vCPUs (Intel Xeon).", "LDA search for the perfect crystal's volume, in the DFT code (4 atoms): 13 s on 8 vCPUs (Intel Xeon).", "LDA single points on r²SCAN's structures, in the DFT code (28 atoms): 154 s on 16 vCPUs (AMD EPYC).", "TASK single points on r²SCAN's structures, in the DFT code (28 atoms): 342 s on 16 vCPUs (AMD EPYC 9755).", "r²SCAN single points with the RPA's energy, on short unrelaxed cells, in the DFT code (16 atoms): 74 s on one H100."]}